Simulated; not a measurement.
{"formula": "ZrCrAl", "space_group": "Imma", "property": "orbital make-up of the electronic states", "method": {"name": "r²SCAN, with Löwdin's projections of the states", "program": "our DFT code", "known_error": "In our tests on 61 crystals, our DFT code and VASP agreed within 0.05 eV on a centre and 1 point on a share nine times in ten, but another choice of orbitals often changes a share by 10 to 60% of itself, and typically moves a centre by 0.1 eV, or by 0.3 for an early metal's d and 0.7 for a metal's p."}, "notes": ["Our DFT code projects the states on free atoms' orbitals, made orthogonal by Löwdin's method, and our own script averages over energy, so counts and shares are approximate.", "A shell's centre is the mean energy of the middle 80% of its filled states, over all its element's atoms, and its marks are the means around their 10% and 90% points. Its count includes its share of the bonds, so a formally empty shell has one too.", "Energies are from the Fermi level, and states are counted down to −17 eV. A shell may have gaps between its marks, so its centre is a mean and needn't be a level. Weight in a distant band can pull a mark far out, and the centre too.", "Densities of states are of both spins, and are converged to about 5%, except beside narrow peaks and in dips. Those at the Fermi level are averaged over about 0.1 eV, so beside a steep edge they take in its tail.", "The rest of the states lies in shells that aren't named, such as most elements' outer s, or in no orbital, as between the atoms. Most metals' empty p shells aren't projected on, so their neighbours' counts and shares take in part of that weight.", "The remaining notes are on the crystal's structure and ground state.", "r²SCAN puts the magnetic metals Cr, Fe and Co too low in energy beside many of their compounds, so one that has been made can seem unstable, most of all where that element is among its competing phases.", "r²SCAN can give a metal moments that are too large, or that the real one lacks, and can choose the wrong order.", "r²SCAN's large moments on Cr made several metals' volumes over 5% too large in our tests."], "caution": "The crystal's structure or ground state is in some doubt; see the notes after the results.", "structure": {"cell": {"a": 5.238, "b": 5.416, "c": 7.467}, "sites": [["Zr", "4e", 0, 0.25, 0.6245], ["Cr", "4c", 0.25, 0.25, 0.25], ["Al", "4a", 0, 0, 0]], "relaxed_in": "r²SCAN", "starting_structure": "a guess, made by putting other elements into a known structure and scaling its cell"}, "values": {"filled_shells": {"Zr 4d": {"electrons_per_atom": 3.1, "centre_eV": -1.65, "lower_mark_eV": -4.2, "upper_mark_eV": -0.3}, "Cr 3d": {"electrons_per_atom": 5.0, "centre_eV": -2.15, "lower_mark_eV": -3.4, "upper_mark_eV": -0.9}, "Al 3p": {"electrons_per_atom": 2.5, "centre_eV": -2.82, "lower_mark_eV": -5.8, "upper_mark_eV": -0.9}}, "states_at_the_fermi_level_per_eV_per_atom": 0.58, "mean_states_per_eV_per_atom_in_ranges_from_the_fermi_level": {"−1.5 to 0 eV": 0.77, "−0.3 to 0 eV": 0.68, "0 to 0.3 eV": 0.76, "0 to 1.5 eV": 0.72}, "shares_at_the_fermi_level_percent": {"Zr 4d": 51, "Cr 3d": 27, "Al 3p": 10, "the rest": 12}, "states_at_the_fermi_level_per_eV_per_atom_of_its_element": {"Zr 4d": 0.89, "Cr 3d": 0.46, "Al 3p": 0.18}}, "ground_state": {"method": "r²SCAN", "program": "our DFT code", "energy_above_hull_meV_per_atom": 60, "magnetic_order": "ferrimagnetic"}, "notes_on_the_results": {"notes": ["Within 1.5 eV of the Fermi level the density of states, per eV and atom and averaged over about 0.1 eV, is highest (0.94) at +0.35 eV. Within 1.5 eV of the Fermi level it is lowest (0.55) at +1.00 eV.", "The remaining notes are on the crystal's structure and ground state.", "In its magnetic order, a distortion shifts atoms by up to 0.05 Å, which is averaged out in the structure that is given."]}, "run_times": {"this_property": ["Our DFT code, r²SCAN single point with density of states (12 atoms, 245 k-points, 1,404-point k-mesh for the density of states, spin-polarised): 62 s on 16 vCPUs (AMD EPYC)."]}}